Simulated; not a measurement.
{"material": "CuZn(110) on TaN-ended Ta₂N(11−21) (ε-Fe₂N structure)", "family": "metal films on conducting carbides and nitrides", "design": {"metal": "CuZn(110)", "substrate": "Ta2N(11-21):TaN"}, "interface": "CuZn(110) on TaN-ended Ta₂N(11−21) (ε-Fe₂N structure)", "metal_structure": "caesium chloride", "model": "A clean film on a clean face, at 0 K. It is strained to a common cell with at least six of its atoms to a layer, and never to a smaller one or a multiple of that, even where the two lattices match, so it usually meets the face at many different sites. The work of adhesion is the work to part them, or twice the metal's surface energy if that is less. The contact angle follows from it by the Young–Dupré equation.", "method": "r²SCAN+rVV10 with PAW at 450 eV, in the DFT code. The learned potential PET-MAD searched for the face's reconstruction and the film's placing, and DFT relaxed the lowest that it found, with the ceramic's lower half held and the film's outer layers rigid. There is no dipole correction. Each material's crystal and surface energy, and an insulator's band edges, were calculated once beforehand, and aren't among this design's timed runs.", "check_against_measurements": {"summary": "The work of adhesion was compared with published wetting, mostly read at second hand (Samsonov 1980, Xiao 1996, Nicholas 1998, Frage 2002, and others). Nearly all is of liquid drops, whose works were divided by 0.78, the median ratio of the liquids' measured tensions to the calculated surface energies. Only six pairs on these crystals were scored, too few for a verdict. Changes between Ag, Cu, Co and Ni on TiN were 0.89 J/m² off, against 1.68 for predicting none. The one change of substrate was 2.7 J/m² off, against a single doubtful angle for Co on ZrN, so the least change is supported only for a change of metal. On TiN and TiC, Ag, Cu, Co and Sn came out 0.5 to 1.2 J/m² too high. Pairs that reacted in the laboratory or were disputed were left out, though some are allowed here, such as Co on TiC. The angle was not scored, and the height is unchecked. Those six are all on the rock salt structure. Two that were found later, Cu on Mo₂C and Ag on Ti₂SnC, were missed by 0.1 and 0.2 J/m². The second was calculated to wet fully, so its value is just twice silver's surface energy. The other structures are unchecked, as are films of Sb, Bi and compounds.", "properties": {"work of adhesion": {"bar": "missed, with an error in a change of 1.30 J/m² where at most 0.45 was allowed, on 4 independent changes where 8 were needed", "least_change_taken_as_resolved": "1.5 J/m²"}}}, "known_limit": "The work to part is the strained film's, while the metal's surface energy is the unstrained one. The contact angle, the cap on the work of adhesion and any interface energy therefore mix the two, and may be biased where the strain changes the film's area by over 5%, as it does in this cell. The size of that bias wasn't calculated.", "warnings": ["This face's ending names its highest atoms, or an ionic crystal's highest cation, which needn't make up its whole outer plane.", "The film is perfectly ordered, and none of its elements is let gather at a face. Its contact angle is only formal."], "work_of_adhesion_J_per_m2": 3.07, "work_to_part_J_per_m2": 3.07, "work_to_part_before_sides_relax_J_per_m2": 3.6, "work_to_part_by_PET_MAD_J_per_m2": 2.78, "given_back_as_sides_relax_J_per_m2": {"film": 0.22, "ceramic": 0.31}, "contact_angle_degrees": 25, "metal_surface_energy_J_per_m2": 1.61, "ceramic_surface_energy_mean_of_both_faces_J_per_m2": 2.89, "first_layer_above_highest_ceramic_atom_angstrom": 2.14, "first_layer_to_nearest_ceramic_atom": {"Cu–Ta": {"least_angstrom": 2.54, "mean_angstrom": 2.64, "film_atoms": 8, "film_atoms_near_the_least": 8, "near_means_within_angstrom": 0.35}, "Cu–N": {"least_angstrom": 2.79, "mean_angstrom": 3.25, "film_atoms": 8, "film_atoms_near_the_least": 3, "near_means_within_angstrom": 0.35}, "Zn–Ta": {"least_angstrom": 2.67, "mean_angstrom": 2.79, "film_atoms": 8, "film_atoms_near_the_least": 7, "near_means_within_angstrom": 0.35}, "Zn–N": {"least_angstrom": 2.28, "mean_angstrom": 3.15, "film_atoms": 8, "film_atoms_near_the_least": 2, "near_means_within_angstrom": 0.35}}, "in_the_top_angstrom_of_a_cell_of_the_bare_face": "2 N and 6 Ta", "area_angstrom2": 102.1, "film_principal_strains": [0.0601, 0.008], "angle_as_laid_between_film_shortest_in_plane_bond_and_face_shortest_repeat_degrees": 9.6, "k_mesh": [4, 2, 1], "crystals": ["Ta₂N is indexed in P-31m, with a = 5.279 Å, c = 4.921 Å, as DFT relaxed it. It started from the Materials Project's entry mp-1079438, which PET-MAD relaxed first.", "CuZn is indexed in Pm-3m, with a = 2.906 Å, as DFT relaxed it. It started from the Crystallography Open Database's entry 9008814, which PET-MAD relaxed first."], "structure_relaxed_by_PET_MAD": {"cell_angstrom": [[7.217, 0.0, 0.0], [-2.849, 14.149, 0.0], [0.0, 0.0, 27.444]], "elements": ["Ta", "Ta", "Ta", "Ta", "Ta", "Ta", "N", "N", "Ta", "Ta", "Ta", "Ta", "Ta", "Ta", "N", "N", "N", "N", "Ta", "Ta", "Ta", "Ta", "Ta", "Ta", "N", "N", "Ta", "Ta", "Ta", "Ta", "Ta", "Ta", "N", "N", "N", "N", "Ta", "Ta", "Ta", "Ta", "Ta", "Ta", "N", "N", "Ta", "Ta", "Ta", "Ta", "Ta", "Ta", "N", "N", "N", "N", "Ta", "Ta", "Ta", "Ta", "Ta", "Ta", "N", "N", "Ta", "Ta", "Ta", "Ta", "Ta", "Ta", "N", "N", "N", "N", "Zn", "Zn", "Zn", "Zn", "Zn", "Zn", "Zn", "Zn", "Cu", "Cu", "Cu", "Cu", "Cu", "Cu", "Cu", "Cu", "Zn", "Zn", "Zn", "Zn", "Zn", "Zn", "Zn", "Zn", "Cu", "Cu", "Cu", "Cu", "Cu", "Cu", "Cu", "Cu", "Zn", "Zn", "Zn", "Zn", "Zn", "Zn", "Zn", "Zn", "Cu", "Cu", "Cu", "Cu", "Cu", "Cu", "Cu", "Cu", "Zn", "Zn", "Zn", "Zn", "Zn", "Zn", "Zn", "Zn", "Cu", "Cu", "Cu", "Cu", "Cu", "Cu", "Cu", "Cu"], "positions_angstrom": [[2.242, 10.111, 13.565], [3.699, 2.876, 13.561], [0.07, 7.57, 13.576], [1.758, 0.539, 13.583], [4.161, 12.423, 13.544], [5.414, 5.247, 13.575], [-0.956, 12.604, 13.34], [0.346, 5.513, 13.408], [-0.812, 10.506, 13.238], [0.661, 3.438, 13.19], [1.172, 12.795, 13.381], [2.496, 5.728, 13.252], [4.47, 8.126, 13.328], [6.134, 1.083, 13.258], [4.292, 10.32, 13.322], [5.76, 3.175, 13.406], [0.704, 9.242, 12.376], [2.162, 2.196, 12.287], [-1.086, 12.728, 11.246], [0.274, 5.651, 11.258], [4.155, 10.377, 11.205], [5.591, 3.293, 11.205], [2.214, 8.009, 11.35], [3.698, 0.938, 11.314], [4.334, 8.248, 11.172], [5.809, 1.163, 11.131], [3.146, 13.194, 10.95], [4.558, 6.135, 10.946], [-0.759, 8.485, 10.94], [0.707, 1.414, 10.909], [1.181, 10.815, 10.907], [2.641, 3.773, 10.902], [0.76, 7.277, 9.942], [2.21, 0.204, 9.923], [4.615, 11.981, 9.899], [6.024, 4.905, 9.898], [4.183, 8.392, 8.951], [5.608, 1.317, 8.951], [0.828, 13.107, 8.95], [2.253, 6.033, 8.95], [-1.102, 10.75, 8.95], [0.323, 3.676, 8.95], [1.012, 10.988, 8.749], [2.437, 3.913, 8.749], [1.205, 8.873, 8.577], [2.63, 1.798, 8.577], [3.141, 11.264, 8.512], [4.566, 4.19, 8.512], [-2.169, 13.609, 8.568], [-0.744, 6.535, 8.568], [4.808, 9.898, 5.509], [6.233, 2.823, 5.509], [2.747, 7.588, 7.636], [4.171, 0.513, 7.636], [0.828, 11.184, 6.603], [2.252, 4.109, 6.603], [-1.09, 8.774, 6.528], [0.334, 1.699, 6.528], [2.791, 13.482, 6.634], [4.216, 6.408, 6.634], [-2.313, 13.731, 6.272], [-0.888, 6.657, 6.272], [-2.051, 11.605, 6.443], [-0.627, 4.531, 6.443], [-0.195, 13.973, 6.319], [1.23, 6.898, 6.319], [3.169, 9.295, 6.433], [4.594, 2.221, 6.433], [1.272, 12.807, 5.5], [2.696, 5.732, 5.5], [1.003, 9.068, 6.25], [2.428, 1.993, 6.25], [0.231, 15.808, 15.895], [2.711, 17.208, 15.776], [0.379, 21.027, 15.62], [4.991, 19.366, 15.714], [2.8, 23.254, 15.682], [-0.164, 26.155, 15.804], [4.904, 24.726, 15.734], [4.627, 14.129, 15.787], [0.004, 13.253, 15.89], [2.122, 14.445, 15.389], [0.239, 18.48, 15.679], [5.195, 16.672, 15.704], [2.871, 20.841, 15.759], [0.218, 23.492, 15.978], [5.256, 22.038, 15.975], [2.426, 25.73, 15.983], [1.681, 13.853, 17.809], [3.986, 15.624, 17.799], [1.64, 19.265, 17.701], [6.422, 17.435, 17.835], [3.983, 20.884, 17.904], [1.466, 24.454, 17.9], [-0.863, 22.635, 18.008], [3.822, 26.161, 17.941], [6.371, 14.683, 17.822], [1.604, 16.558, 17.894], [-0.78, 20.027, 17.728], [4.002, 18.185, 17.771], [1.569, 21.87, 17.759], [-0.981, 25.201, 17.908], [3.937, 23.503, 17.875], [4.145, 12.899, 17.884], [0.299, 15.851, 19.889], [2.649, 17.619, 19.889], [0.132, 21.157, 19.889], [4.999, 19.388, 19.889], [2.482, 22.925, 19.889], [-0.034, 26.463, 19.889], [4.833, 24.694, 19.889], [5.165, 14.082, 19.889], [0.382, 13.198, 19.889], [2.732, 14.966, 19.889], [0.215, 18.504, 19.889], [5.082, 16.735, 19.889], [2.566, 20.272, 19.889], [0.049, 23.81, 19.889], [4.916, 22.041, 19.889], [2.399, 25.578, 19.889], [1.557, 14.082, 21.944], [3.907, 15.851, 21.944], [1.39, 19.388, 21.944], [6.257, 17.619, 21.944], [3.741, 21.157, 21.944], [1.224, 24.694, 21.944], [-1.126, 22.925, 21.944], [3.574, 26.463, 21.944], [6.34, 14.966, 21.944], [1.474, 16.735, 21.944], [-1.043, 20.272, 21.944], [3.824, 18.504, 21.944], [1.307, 22.041, 21.944], [-1.209, 25.578, 21.944], [3.658, 23.81, 21.944], [3.99, 13.198, 21.944]]}, "structure_relaxed_by_DFT": {"cell_angstrom": [[7.217, 0.0, 0.0], [-2.849, 14.149, 0.0], [0.0, 0.0, 27.444]], "elements": ["Ta", "Ta", "Ta", "Ta", "Ta", "Ta", "N", "N", "Ta", "Ta", "Ta", "Ta", "Ta", "Ta", "N", "N", "N", "N", "Ta", "Ta", "Ta", "Ta", "Ta", "Ta", "N", "N", "Ta", "Ta", "Ta", "Ta", "Ta", "Ta", "N", "N", "N", "N", "Ta", "Ta", "Ta", "Ta", "Ta", "Ta", "N", "N", "Ta", "Ta", "Ta", "Ta", "Ta", "Ta", "N", "N", "N", "N", "Ta", "Ta", "Ta", "Ta", "Ta", "Ta", "N", "N", "Ta", "Ta", "Ta", "Ta", "Ta", "Ta", "N", "N", "N", "N", "Zn", "Zn", "Zn", "Zn", "Zn", "Zn", "Zn", "Zn", "Cu", "Cu", "Cu", "Cu", "Cu", "Cu", "Cu", "Cu", "Zn", "Zn", "Zn", "Zn", "Zn", "Zn", "Zn", "Zn", "Cu", "Cu", "Cu", "Cu", "Cu", "Cu", "Cu", "Cu", "Zn", "Zn", "Zn", "Zn", "Zn", "Zn", "Zn", "Zn", "Cu", "Cu", "Cu", "Cu", "Cu", "Cu", "Cu", "Cu", "Zn", "Zn", "Zn", "Zn", "Zn", "Zn", "Zn", "Zn", "Cu", "Cu", "Cu", "Cu", "Cu", "Cu", "Cu", "Cu"], "positions_angstrom": [[2.239, 10.113, 13.545], [3.691, 2.818, 13.558], [0.06, 7.551, 13.534], [1.734, 0.537, 13.577], [4.166, 12.414, 13.504], [5.415, 5.207, 13.544], [-0.96, 12.598, 13.344], [0.357, 5.498, 13.406], [-0.818, 10.503, 13.244], [0.677, 3.439, 13.181], [1.164, 12.793, 13.361], [2.533, 5.71, 13.113], [4.485, 8.136, 13.305], [6.136, 1.079, 13.235], [4.29, 10.289, 13.319], [5.765, 3.143, 13.379], [0.698, 9.232, 12.352], [2.159, 2.163, 12.271], [-1.073, 12.719, 11.239], [0.275, 5.657, 11.244], [4.15, 10.396, 11.206], [5.585, 3.307, 11.204], [2.212, 8.024, 11.327], [3.698, 0.92, 11.3], [4.329, 8.257, 11.157], [5.797, 1.172, 11.132], [3.137, 13.186, 10.908], [4.534, 6.13, 10.914], [-0.77, 8.498, 10.933], [0.697, 1.41, 10.901], [1.218, 10.824, 10.906], [2.682, 3.739, 10.89], [0.741, 7.289, 9.939], [2.196, 0.207, 9.923], [4.636, 12.003, 9.894], [6.038, 4.926, 9.895], [4.183, 8.392, 8.951], [5.608, 1.317, 8.951], [0.828, 13.107, 8.95], [2.253, 6.033, 8.95], [-1.102, 10.75, 8.95], [0.323, 3.676, 8.95], [1.012, 10.988, 8.749], [2.437, 3.913, 8.749], [1.205, 8.873, 8.577], [2.63, 1.798, 8.577], [3.141, 11.264, 8.512], [4.566, 4.19, 8.512], [-2.169, 13.609, 8.568], [-0.744, 6.535, 8.568], [4.808, 9.898, 5.509], [6.233, 2.823, 5.509], [2.747, 7.588, 7.636], [4.171, 0.513, 7.636], [0.828, 11.184, 6.603], [2.252, 4.109, 6.603], [-1.09, 8.774, 6.528], [0.334, 1.699, 6.528], [2.791, 13.482, 6.634], [4.216, 6.408, 6.634], [-2.313, 13.731, 6.272], [-0.888, 6.657, 6.272], [-2.051, 11.605, 6.443], [-0.627, 4.531, 6.443], [-0.195, 13.973, 6.319], [1.23, 6.898, 6.319], [3.169, 9.295, 6.433], [4.594, 2.221, 6.433], [1.272, 12.807, 5.5], [2.696, 5.732, 5.5], [1.003, 9.068, 6.25], [2.428, 1.993, 6.25], [0.225, 15.802, 15.875], [2.707, 17.27, 15.751], [0.279, 21.03, 15.524], [4.985, 19.369, 15.652], [2.778, 23.252, 15.649], [-0.148, 26.179, 15.768], [4.887, 24.784, 15.691], [4.622, 14.092, 15.745], [0.036, 13.268, 15.86], [2.141, 14.462, 15.366], [0.236, 18.481, 15.609], [5.162, 16.612, 15.633], [2.795, 20.831, 15.671], [0.176, 23.494, 15.928], [5.174, 22.094, 15.929], [2.432, 25.735, 15.884], [1.643, 13.899, 17.76], [3.916, 15.64, 17.703], [1.63, 19.281, 17.618], [6.383, 17.427, 17.752], [3.953, 20.87, 17.803], [1.454, 24.466, 17.803], [-0.876, 22.595, 17.93], [3.785, 26.177, 17.868], [6.297, 14.709, 17.737], [1.559, 16.625, 17.829], [-0.806, 20.0, 17.657], [3.987, 18.211, 17.718], [1.542, 21.876, 17.648], [-1.015, 25.172, 17.826], [3.922, 23.497, 17.815], [4.105, 12.904, 17.811], [0.3, 15.82, 19.792], [2.65, 17.589, 19.792], [0.134, 21.126, 19.792], [5.0, 19.357, 19.792], [2.484, 22.895, 19.792], [-0.032, 26.432, 19.792], [4.834, 24.663, 19.792], [5.166, 14.051, 19.792], [0.383, 13.167, 19.792], [2.733, 14.936, 19.792], [0.217, 18.473, 19.792], [5.083, 16.704, 19.792], [2.567, 20.242, 19.792], [0.05, 23.779, 19.792], [4.917, 22.01, 19.792], [2.401, 25.548, 19.792], [1.558, 14.051, 21.847], [3.908, 15.82, 21.847], [1.392, 19.357, 21.847], [6.258, 17.589, 21.847], [3.742, 21.126, 21.847], [1.226, 24.664, 21.847], [-1.124, 22.895, 21.847], [3.576, 26.432, 21.847], [6.342, 14.936, 21.848], [1.475, 16.704, 21.848], [-1.041, 20.242, 21.848], [3.825, 18.473, 21.848], [1.309, 22.01, 21.848], [-1.208, 25.548, 21.848], [3.659, 23.779, 21.848], [3.991, 13.167, 21.848]]}, "run_times": ["search of a film's placings with PET-MAD (136 atoms): 135 s on 16 vCPUs (AMD EPYC).", "r²SCAN+rVV10 relaxation of a slab, 5 runs (64 to 136 atoms): 88 to 704 s each on 16 vCPUs (AMD EPYC)."]}